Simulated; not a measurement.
{"formula": "Ca2RhRuO6", "space_group": "P2_1/c", "property": "relaxed structure and formation energy", "method": {"name": "r²SCAN", "program": "dft", "known_error": "On oxides and halides in our tests, it missed measured formation enthalpies by 0.07 eV per atom and volumes by 1% on average. Its competing phases and elements may have used any of our builds. Put on one zero, their energies agreed within 0.13 meV per atom in nine of ten, but about one magnetic run in fifty ended in another state."}, "notes": ["A learned potential took the relaxation's first steps, and DFT finished it. No distortion of lower symmetry was looked for, except any that an order of spins or orbitals brings, so the crystal may be unstable against one.", "The hull is built from a list of measured and predicted phases of these elements, in the same method. Most of those were relaxed by a learned potential and then loosely by DFT, which in a few left the potential's cell as it was.", "In our tests the cohesive energies of 22 transition metals missed by 0.4 eV per atom on average, and a compound carries its elements' errors in proportion.", "A label such as O1 counts that element's sites, in the structure's order.", "The formation energy is relative to fcc Ca, fcc Rh, hcp Ru and O₂ molecules.", "Our list of phases has no other structure of this formula, so none was compared.", "The calculation leaves out spin–orbit coupling, which is strong on Ru, and can change or remove the moments, and with them the order and any gap.", "r²SCAN can choose the wrong magnetic order, or give one to a crystal that really has none."], "caution": "Some of these results are doubtful; see the notes after them.", "structure": {"cell": {"a": 5.335, "b": 5.548, "c": 9.29, "beta": 124.59}, "sites": [["Ca", "4e", 0.2317, 0.0624, 0.7487], ["Rh", "2a", 0, 0, 0], ["Ru", "2d", 0.5, 0, 0.5], ["O", "4e", 0.151, 0.1944, 0.4515], ["O", "4e", 0.2571, 0.706, 0.448], ["O", "4e", 0.354, 0.0282, 0.2541]], "relaxed_in": "r²SCAN", "before_relaxation": {"source": "a guess, made by putting other elements into another crystal's structure, and relaxing or resizing it with learned potentials", "space_group": "P2_1/c", "cell": {"a": 5.308, "b": 5.557, "c": 9.278, "beta": 124.69}, "sites": [["Ca", "4e", 0.2312, 0.0651, 0.7498], ["Rh", "2a", 0, 0, 0], ["Ru", "2d", 0.5, 0, 0.5], ["O", "4e", 0.146, 0.1943, 0.4493], ["O", "4e", 0.2589, 0.7009, 0.4479], ["O", "4e", 0.3556, 0.0297, 0.2533]]}}, "values": {"formation_energy_eV_per_atom": -2.024, "energy_above_hull_meV_per_atom": 0, "cohesive_energy_eV_per_atom": 5.32, "band_gap_eV": 0.18, "gap_is_direct": false, "least_direct_gap_eV": 0.25, "density_g_per_cm3": 5.58, "volume_Å3_per_atom": 11.32, "magnetic_order": "ferromagnetic", "kind_of_order_is_decided_in_this_method": true, "net_moment_μB_per_formula_unit": 3.0, "dimensions_of_bonding": 3, "is_polar": false, "nearest_neighbours_Å": {"Ru–O": 1.96, "Rh–O": 2.03, "Ca–O": 2.28}, "neighbours": {"Ca": "8 O at 2.28 to 2.70 Å [1 more O at 3.15 Å]", "Rh": "6 O (4 at 2.03 and 2 at 2.04 Å) [RhO₆ octahedron]", "Ru": "6 O (2 at 1.96 and 4 at 1.97 Å) [RuO₆ octahedron]", "O1": "1 Ru at 1.97 Å, 1 Rh at 2.03 Å (Ru–O–Rh 148°) and 3 Ca (1 at 2.31, 1 at 2.55 and 1 at 2.64 Å)", "O2": "1 Ru at 1.97 Å, 1 Rh at 2.04 Å (Ru–O–Rh 148°) and 3 Ca (1 at 2.32, 1 at 2.53 and 1 at 2.70 Å)", "O3": "1 Ru at 1.96 Å, 1 Rh at 2.03 Å (Ru–O–Rh 148°) and 2 Ca at 2.28 and 2.36 Å"}, "shortest_distances_of_other_pairs_Å": {"Ca–Rh": 3.08, "Ca–Ru": 3.1, "Ca–Ca": 3.73, "Rh–Ru": 3.82}, "lowest_mixture_of_other_formulas": [{"formula": "Ca4Ru2O9", "space_group": "P2_1/c", "share_of_atoms": 0.6, "formation_energy_eV_per_atom": -2.36, "structure_is_by_analogy": true}, {"formula": "CaRh2O4", "space_group": "Pnma", "share_of_atoms": 0.28, "formation_energy_eV_per_atom": -1.662, "structure_is_from": "the Materials Project"}, {"formula": "RhRuO4", "space_group": "Cmmm", "share_of_atoms": 0.12, "formation_energy_eV_per_atom": -1.105, "structure_is_from": "OQMD"}], "energy_above_that_mixture_meV_per_atom": -10}, "notes_on_the_results": {"notes": ["Through its 8 O, Ca shares faces with 1 Rh and 1 Ru, edges with 4 Ca, 2 Rh and 2 Ru, and corners with 6 Ca, 1 Rh and 1 Ru. Through its 6 O, Rh shares faces with 2 Ca, edges with 4 Ca, and corners with 2 Ca and 6 Ru. Through its 6 O, Ru shares faces with 2 Ca, edges with 4 Ca, and corners with 2 Ca and 6 Rh.", "The relaxed crystal is itself among the listed phases, one built by analogy with a form of Ca₂ScRuO₆.", "The band gap runs from the top of the valence bands at Γ in the majority spin to the bottom of the conduction bands at a point near k = (0.22, 0.21, −0.25) in the other. The least direct gap within one spin lies at a point near k = (0.22, 0.22, −0.26). Here k is in the reciprocal axes of the conventional cell.", "Without a U, the gap in r²SCAN of a compound with moments on an open d shell can be several times too narrow."]}, "run_times": {"relaxation_and_ground_state": ["The learned potential PET-MAD, first guess at the structure, which DFT may not use (20 atoms): 11 s on 4 vCPUs (AMD EPYC).", "r²SCAN single point, 2 runs (20 atoms): 10 s (90 k-points, light settings) and 12 s (36 k-points, spin-polarised) on 4 vCPUs (AMD EPYC).", "r²SCAN single point, 19 runs (spin-polarised): from 7 s (20 atoms, 90 k-points, light settings) to 2.0 min (80 atoms, 48 k-points) on 16 vCPUs, summing to 8.1 min.", "r²SCAN relaxation, 2 runs (spin-polarised): 19 s (20 atoms, 90 k-points, 5 steps) and 92 s (80 atoms, 24 k-points, 4 steps) on 16 vCPUs (AMD EPYC).", "r²SCAN single point with band energies, 3 runs (20 atoms, 192 k-points, spin-polarised): from 18 s (bands at 15 k-points) to 36 s (bands at 182 k-points) on 16 vCPUs (AMD EPYC), summing to 79 s.", "Together these used 3.0 vCPU-hours."]}}